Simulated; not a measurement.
{"subject": "Diffusion of one In adatom on bare wurtzite ZnO(10-10)", "series": ["Adatoms on bare wurtzite ZnO(10-10), in which the adatom changes", "In adatoms on bare faces of compounds and semiconductors, in which the substrate changes"], "substrate": "The cell has Zn₆₄O₆₄ and one adatom, in 12.90 × 10.39 Å at 90°, and is 24.8 Å high. The slab was cut from the bulk crystal, with 4 bilayers, of which the lowest 2 are held. Its back is bare. Its lattice constants are r²SCAN+rVV10's. The clean slab was relaxed in each semilocal method, also from one random shake, which found nothing lower by over 0.02 eV.", "method": {"r²SCAN+rVV10": "Plane-wave PAW in the DFT code, with a cutoff of 570 eV (the middle of a smooth one), 2 × 2 k-points shifted off Γ, Gaussian smearing of 0.01 eV extrapolated to zero, and a dipole correction. Spin is collinear, with a free moment. Each site and saddle is converged to 0.03 eV/Å on DFT's own forces, and each saddle's DFT curvature along its path is negative or nearly zero, unless a doubt says otherwise. Forces had an SCF tolerance of 1e-6 eV an atom, which is looser than the default. Each energy had the default, and the program's search for lower electronic states.", "rev-vdW-DF2": "Converged in the same way in the same cell, with a cutoff of 510 eV. r²SCAN+rVV10's points didn't give its barriers, so it had a search of its own, from those paths.", "PBEsol": "Converged in the same way in the same cell, with a cutoff of 510 eV. r²SCAN+rVV10's points didn't give its barriers, so it had a search of its own, from those paths.", "HSE06+D3(BJ)": "Single points on r²SCAN+rVV10's structures, at 510 eV, with the search for lower electronic states. D3 has its published weights, under which its coefficients can jump along a path, so the barriers are HSE06's without it. Only each route's highest saddle was repeated.", "search": "The learned potential PET-MAD-S v1.6.0, corrected to this case's 34 r²SCAN+rVV10 points, proposed the structures. From 18 unlike places it found 2 sites and traced 3 paths between sites. Exchange with the surface's atoms isn't covered. Every energy here is DFT's, but which sites a saddle joins, and the stability of each point in other directions, rest on that corrected potential. One more round let routes stop at minima beneath the surface that lie above the lowest site, and gave no clearly lower route on the corrected potential.", "left_out": "The energies have no zero-point or thermal part, and no spin–orbit coupling. The cell is neutral, and the surface has no defects but those named."}, "known_errors": ["Against 87 measured barriers on flat faces, mostly of metals, r²SCAN+rVV10's median error is 26% (0.08 eV), more often too high than too low, which misses our mark of 20%. Between cases that share an adatom or a substrate and differ by over 0.1 eV, it has the right order in 169 of 186 pairs, with a mean error of 47% of the mean difference. The measurements have errors too, and those of different laboratories sometimes differ severalfold. Only 9 of them aren't on metals (Ge(001), Si(001), TiO2(110), graphene), and there the median error is 31% (0.09 eV), or 26% in PBEsol.", "Against 26 measured adsorption energies of metal atoms, nearly all on metals, r²SCAN+rVV10's median error is 26% (0.53 eV; always guessing the measured median gives 15%), and it binds too strongly in 21. That misses our mark of 10%.", "A harder search from other starts, begun on another potential, was made for 19 random cases of this sort (4 slower ones, on the less symmetric faces above all, had not ended, and may do worse). It changed 1 of 18 barriers by over 0.03 eV (+0.12 eV), and 3 more had a value in only one of the searches. Rearranged structures are only met by chance, and it met one over 0.1 eV below the usual search's lowest in 4 of those cases. In one its lowest site was 0.1 eV (3%) lower.", "Thicker or wider slabs of this sort weren't tried with an adatom."], "meanings": "An adsorption energy is from the clean slab and the free atom, and is negative where the atom binds. A barrier for hopping is the highest saddle on the lowest route that was found from the adatom's lowest site to a copy of it, less that site's energy. A structure counts as rearranged, and not as a site, if an atom of the slab has left its place, or if the adatom lies over 2 Å below where it would touch the slab from above (by covalent radii).", "doubts": ["Some of these results are doubtful; see the notes after them."], "energies_eV": {"barrier for hopping, in the easiest direction": {"r²SCAN+rVV10": 0.267, "rev-vdW-DF2": 0.295, "PBEsol": 0.332, "HSE06": 0.124}, "barrier for hopping, in any other direction": {"r²SCAN+rVV10": 1.219, "rev-vdW-DF2": 1.134, "PBEsol": 1.099, "HSE06": 1.373}, "adsorption energy": {"r²SCAN+rVV10": -2.342, "rev-vdW-DF2": -2.413, "PBEsol": -2.456, "HSE06+D3(BJ)": -2.031}}, "agreement_between_methods": ["The barrier for hopping spans 0.208 eV among these 4 methods, or 82% of their mean size.", "The adsorption energy spans 0.425 eV among these 4 methods, or 18% of their mean size.", "They agree on the sign of each energy that more than one of them gives."], "rates_per_second": {"about": "At 25, 100, 250 and 400 °C, for crossing one copy of that saddle from the site that its barrier counts from, by transition-state theory with no tunnelling or recrossing. Every method takes r²SCAN+rVV10's prefactors, which treat the adatom alone, on a held slab, as a quantum harmonic oscillator. The prefactors haven't been checked against measurements, and an error of 0.1 eV in a barrier changes a rate 49-fold at 25 °C and 5.6-fold at 400 °C.", "hopping, in the easiest direction": {"prefactor": "1.5e12, 1.5e12, 1.5e12, 1.5e12 (from vibrations of 0.9, 2.3 and 4.0 THz at the site, and 1.6 and 3.7 THz across the saddle)", "note": "The barrier is under 3 kT from 250 °C in HSE06. The motion is then no longer by separate hops, and the rate is only a scale.", "r²SCAN+rVV10": "4.6e7, 3.7e8, 4.0e9, 1.5e10", "rev-vdW-DF2": "1.6e7, 1.6e8, 2.2e9, 9.3e9", "PBEsol": "3.7e6, 4.9e7, 9.5e8, 4.9e9", "HSE06": "1.2e10, 3.2e10, 9.6e10, 1.8e11", "fastest_over_slowest": "3.3e3, 6.4e2, 1.0e2, 36"}, "hopping, in any other direction": {"prefactor": "2.3e12, 2.3e12, 2.3e12, 2.3e12 (from vibrations of 0.9, 2.3 and 4.0 THz at the site, and 1.3 and 2.9 THz across the saddle)", "r²SCAN+rVV10": "5.7e-9, 7.9e-5, 4.1e0, 1.7e3", "rev-vdW-DF2": "1.6e-7, 1.1e-3, 2.7e1, 7.4e3", "PBEsol": "6.1e-7, 3.3e-3, 5.9e1, 1.4e4", "HSE06": "1.4e-11, 6.6e-7, 1.4e-1, 1.2e2", "fastest_over_slowest": "4.3e4, 5.0e3, 4.4e2, 1.1e2"}}, "routes_in_r²SCAN+rVV10": {"barrier for hopping, in the easiest direction": "The route runs along [1-210]. On the corrected potential the route has 2 moves, of 1.8 and 1.8 Å, and advances by (-3.2, 0.0) Å.", "barrier for hopping, in any other direction": "The route runs across [1-210]. On the corrected potential the route has 2 moves, of 1.8 and 4.7 Å, and advances by (0.0, 5.2) Å."}, "sites_and_saddles_in_r²SCAN+rVV10": {"lowest site": {"nearest_neighbours_A": "2 O at 2.30, 1 Zn at 2.91", "height_over_the_clean_slab's_outermost_atom_A": 1.8, "most_displaced_atom_of_the_slab": "Zn, by 0.29 Å", "adatom's_Bader_charge_e": 0.74, "adatom's_Hirshfeld_moment_muB": 0.03, "cell's_moment_muB": 0.97, "highest_filled_and_lowest_empty_level_at_the_sampled_k_points_from_the_vacuum_eV": {"HSE06+D3(BJ)": [-3.44, -3.3]}, "atoms_around_the_adatom_A": "In 0.00 0.00 0.00; O 1.48 -0.42 -1.71; O -1.48 -0.42 -1.71; Zn 0.00 0.21 -2.90; O 0.00 2.15 -2.73; Zn 1.63 -2.26 -2.17; Zn -1.63 -2.26 -2.17; Zn 1.61 3.01 -2.14; Zn -1.62 3.02 -2.14; O 0.00 -3.02 -2.77; Zn -3.20 0.17 -2.57; Zn 3.21 0.17 -2.57"}, "saddle of the hop in the easiest direction": {"energy_over_the_lowest_site_eV": 0.267, "nearest_neighbours_A": "1 O at 2.23, 1 Zn at 3.00, 1 Zn at 3.03", "height_over_the_clean_slab's_outermost_atom_A": 1.83, "most_displaced_atom_of_the_slab": "Zn, by 0.37 Å", "adatom's_Bader_charge_e": 0.55, "adatom's_Hirshfeld_moment_muB": 0.32, "cell's_moment_muB": 1.0, "highest_filled_and_lowest_empty_level_at_the_sampled_k_points_from_the_vacuum_eV": {"r²SCAN+rVV10": [-4.11, -3.91], "HSE06+D3(BJ)": [-4.01, -3.65]}, "adatom's_rough_share_of_the_motion_along_the_path": 0.75, "atoms_around_the_adatom_A": "In 0.00 0.00 0.00; O -0.78 -1.03 -1.82; Zn 0.81 -0.38 -2.86; Zn -0.79 2.30 -1.81; O 2.30 -0.96 -1.76; O 0.77 1.57 -2.81; Zn -2.46 -0.37 -2.67; Zn -0.84 -2.88 -2.20; O -2.40 1.57 -2.74; Zn 2.37 2.40 -2.17"}, "saddle of the hop in another direction": {"energy_over_the_lowest_site_eV": 1.219, "nearest_neighbours_A": "1 O at 2.51, 1 Zn at 2.88, 1 Zn at 2.91, 1 O at 3.18, 1 O at 3.23, 1 Zn at 3.37", "height_over_the_clean_slab's_outermost_atom_A": 1.62, "most_displaced_atom_of_the_slab": "Zn, by 0.33 Å", "adatom's_Bader_charge_e": 0.76, "adatom's_Hirshfeld_moment_muB": 0.04, "cell's_moment_muB": 0.98, "highest_filled_and_lowest_empty_level_at_the_sampled_k_points_from_the_vacuum_eV": {"HSE06+D3(BJ)": [-3.25, -3.11]}, "adatom's_rough_share_of_the_motion_along_the_path": 0.91, "atoms_around_the_adatom_A": "In 0.00 0.00 0.00; O 0.05 -0.24 -2.50; Zn -1.69 0.61 -2.26; Zn 1.78 0.60 -2.22; O -1.53 2.30 -1.56; O 1.63 2.31 -1.56; Zn 0.05 -2.24 -2.52; O -1.55 -2.75 -1.57; O 1.64 -2.76 -1.57; Zn 0.05 3.00 -2.42"}, "other site 1": {"energy_over_the_lowest_site_eV": 0.243, "nearest_neighbours_A": "1 O at 2.22, 1 Zn at 2.87, 1 Zn at 3.31, 1 Zn at 3.32", "height_over_the_clean_slab's_outermost_atom_A": 1.94, "most_displaced_atom_of_the_slab": "Zn, by 0.44 Å", "adatom's_Bader_charge_e": 0.5, "adatom's_Hirshfeld_moment_muB": 0.43, "cell's_moment_muB": 1.0, "highest_filled_and_lowest_empty_level_at_the_sampled_k_points_from_the_vacuum_eV": {"r²SCAN+rVV10": [-4.28, -3.97]}, "atoms_around_the_adatom_A": "In 0.00 0.00 0.00; O -0.01 -1.13 -1.92; Zn -0.01 2.19 -1.86; Zn 1.63 -0.46 -2.85; Zn -1.66 -0.46 -2.84; O 1.57 1.48 -2.89; O -1.60 1.49 -2.89; Zn -0.01 -2.97 -2.30; O 3.17 -1.09 -1.90; O -3.20 -1.09 -1.90"}}, "in_the_other_searches": {"rev-vdW-DF2": {"lowest site": {"nearest_neighbours_A": "2 O at 2.34, 1 Zn at 2.98", "size_of_the_adatom's_moment_muB": 0.02}, "saddle of the easiest hop": {"nearest_neighbours_A": "1 O at 2.17", "size_of_the_adatom's_moment_muB": 0.06}}, "PBEsol": {"lowest site": {"nearest_neighbours_A": "2 O at 2.32, 1 Zn at 2.91", "size_of_the_adatom's_moment_muB": 0.02}, "saddle of the easiest hop": {"nearest_neighbours_A": "1 O at 2.14, 1 Zn at 3.18", "size_of_the_adatom's_moment_muB": 0.06}}}, "clean_surface": {"band_edges_on_a_Γ_centred_2x2_mesh_from_the_vacuum_eV": {"r²SCAN+rVV10": [-5.91, -4.65], "HSE06+D3(BJ)": [-6.7, -4.17]}, "the_same_at_the_k_points_of_the_adatom's_runs,_which_can_miss_the_edges": {"r²SCAN+rVV10": [-6.07, -4.2], "HSE06+D3(BJ)": [-6.86, -3.74]}}, "free_atom": {"moment_muB": {"r²SCAN+rVV10": 1.0, "rev-vdW-DF2": 1.0, "PBEsol": 1.0, "HSE06+D3(BJ)": 1.0}}, "notes_on_the_results": {"doubts": ["In r²SCAN+rVV10 the lowest site and saddle of the hop in another direction have partly filled or nearly touching levels, so the energy and moment there may depend on the cell and the k-mesh, and no polaron was sought.", "For the saddle of the hop in another direction, the program warned in HSE06+D3(BJ) that D3's coefficients switch near this geometry, which affects the adsorption energy.", "For the lowest site and saddle of the hop in another direction, the program warned in HSE06+D3(BJ) that the gap may close between the k-points."]}, "run_times": ["r²SCAN+rVV10 relaxation of a clean slab (128 atoms): 177 s on 16 vCPUs (AMD EPYC).", "search for sites and paths on the learned potential PET-MAD-S v1.6.0 (129 atoms): 90 s on 16 vCPUs (Intel Xeon).", "r²SCAN+rVV10 single points that steer the search in the DFT code, 8 runs (129 atoms): 14 to 18 s each on one H100.", "search for sites and paths on the learned potential PET-MAD-S v1.6.0, corrected to the DFT points so far, 13 runs (129 atoms): 151 to 470 s each on 16 vCPUs (AMD EPYC, Intel Xeon).", "r²SCAN+rVV10 points that settle a minimum, and its search for lower states, in the DFT code, 2 runs (129 atoms): 46 to 52 s each on one H100.", "r²SCAN+rVV10 points that settle a saddle, and its search for lower states, in the DFT code, 2 runs (129 atoms): 54 to 113 s each on one H100.", "r²SCAN+rVV10 single point of a clean slab, with the search for lower states, in the DFT code (128 atoms): 124 s on 16 vCPUs (AMD EPYC).", "r²SCAN+rVV10 states of a free atom in the DFT code (1 atoms): 224 s on 8 vCPUs (AMD EPYC).", "r²SCAN+rVV10 single point of a clean slab, for its band edges, in the DFT code (128 atoms): 7 s on one H200.", "r²SCAN+rVV10 single points for the adatom's vibrations in the DFT code, 3 runs (129 atoms): 33 to 35 s each on one H100.", "rev-vdW-DF2 relaxation of a clean slab, 2 runs (128 atoms): 33 to 136 s each on 16 vCPUs (AMD EPYC).", "rev-vdW-DF2 single point of a clean slab, with the search for lower states, in the DFT code (128 atoms): 88 s on 16 vCPUs (AMD EPYC).", "rev-vdW-DF2 states of a free atom in the DFT code (1 atoms): 142 s on 8 vCPUs (AMD EPYC).", "rev-vdW-DF2 points that settle a minimum, and its search for lower states, in the DFT code, 2 runs (129 atoms): 37 to 68 s each on one H100.", "rev-vdW-DF2 points that settle a saddle, and its search for lower states, in the DFT code, 3 runs (129 atoms): 57 to 75 s each on one H100.", "rev-vdW-DF2 single points that steer the search in the DFT code, 7 runs (129 atoms): 11 to 14 s each on one H100.", "PBEsol relaxation of a clean slab, 2 runs (128 atoms): 18 to 107 s each on 16 vCPUs (AMD EPYC).", "PBEsol single point of a clean slab, with the search for lower states, in the DFT code (128 atoms): 101 s on 16 vCPUs (AMD EPYC).", "PBEsol states of a free atom in the DFT code (1 atoms): 118 s on 8 vCPUs (AMD EPYC).", "PBEsol points that settle a minimum, and its search for lower states, in the DFT code, 2 runs (129 atoms): 34 to 86 s each on one H100.", "PBEsol points that settle a saddle, and its search for lower states, in the DFT code, 2 runs (129 atoms): 38 to 58 s each on one H100.", "PBEsol single points that steer the search in the DFT code, 4 runs (129 atoms): 10 to 23 s each on one H100.", "HSE06+D3(BJ) single point of a clean slab, with the search for lower states, in the DFT code (128 atoms): 51 s on one H200.", "HSE06+D3(BJ) states of a free atom in the DFT code (1 atoms): 234 s on 8 vCPUs (AMD EPYC).", "HSE06+D3(BJ) single point of a clean slab, for its band edges, in the DFT code (128 atoms): 11 s on one H200.", "HSE06+D3(BJ) single points, with the search for lower states, in the DFT code (129 atoms): 136 s on one H100."]}